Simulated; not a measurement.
{"formula": "Sr2Zn6Sn3", "space_group": "P-62m", "property": "plasma frequency and Fermi velocity", "method": {"name": "r²SCAN", "program": "The DFT code and BoltzTraP2 26.3.1", "known_error": "In our tests on 28 metals, its plasma frequencies missed the measured ones by 13% in the median and were mostly too high, most of all in the magnets Fe and FeSn, at 1.7 and 2.6 times the measured."}, "notes": ["BoltzTraP2 interpolated the bands from 80 irreducible k-points. The sums over the Fermi surface are at 300 K, without spin–orbit coupling. The plasma frequency is Drude's, unscreened. All electrons are taken to have one mean free path λ, which isn't calculated. Correlations that make electrons heavier are left out."], "structure": {"cell": {"a": 8.069, "c": 4.485}, "sites": [["Sr", "2c", "1/3", "2/3", 0], ["Zn", "3f", 0.1779, 0, 0], ["Zn", "3g", 0.7016, 0, 0.5], ["Sn", "3g", 0.3614, 0, 0.5]], "relaxed_in": "r²SCAN", "starting_structure": "a calculated one from the Alexandria database"}, "values": {"plasma_frequency_eV": 2.89, "rms_fermi_velocity_1e5_m_per_s": 6.13, "resistivity_times_mean_free_path_1e-16_ohm_m2": 37.9, "lowest_plasma_frequency_eV": 2.0, "highest_plasma_frequency_eV": 4.13, "resistivity_times_mean_free_path_along_best_axis_1e-16_ohm_m2": 19.1, "resistivity_times_mean_free_path_along_worst_axis_1e-16_ohm_m2": 74.6}, "ground_state": {"method": "r²SCAN", "program": "dft", "energy_above_hull_meV_per_atom": 59, "magnetic_order": "none"}, "notes_on_the_results": {"notes": ["The plasma frequency is 2.00 eV in the ab plane and 4.13 along c, with a root mean square of 2.89. On their own k-mesh, these sums have 0.20 states per eV and atom at the Fermi level.", "The resistivity times λ is 74.6 × 10⁻¹⁶ Ω m² in the ab plane and 19.1 along c, with a harmonic mean of 37.9."]}, "run_times": {"this_property": ["r²SCAN single point with band energies (11 atoms, 225 k-points, bands at 42 k-points): 42 s on 4 vCPUs (Intel Xeon).", "r²SCAN single point with band energies, 2 runs (11 atoms, 225 k-points): 15 s (bands at 80 k-points) and 26 s (bands at 320 k-points) on 16 vCPUs (Intel Xeon).", "BoltzTraP2, band interpolation and Boltzmann transport, 2 runs (11 atoms, 5 bands): 4 s (42 irreducible k-points) and 4 s (80 irreducible k-points) on 4 vCPUs (Intel Xeon).", "Together these used 14 vCPU-minutes."]}}